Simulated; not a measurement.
{"formula": "K4CaBr6", "space_group": "R-3c", "property": "band gap", "method": {"name": "HSE06, without phonons or spin–orbit coupling, but for the values that name the coupling", "program": "dft"}, "notes": ["HSE06's band edges were sought on its k-mesh, at points where the ground state's bands lie at or near their edges, and where its own levels pointed to a narrower gap. So a place that symmetry doesn't fix is usually taken from those bands, and is only rough.", "The change that spin–orbit coupling makes to the gap is from HSE06 made self-consistent with it.", "Coordinates of k are in the reciprocal axes of the conventional cell."], "values": {"band_gap_eV": 5.58, "gap_type": "indirect", "valence_top_at": "near k = (0.05, 0.48, 0.36)", "conduction_bottom_at": "Γ", "least_direct_gap_eV": 5.62, "least_direct_gap_at": "Γ", "band_gap_with_spin_orbit_eV": 5.45, "gap_type_with_spin_orbit": "direct", "valence_top_with_spin_orbit_at": "Γ", "least_direct_gap_with_spin_orbit_eV": 5.45}, "structure": {"cell": {"a": 12.746, "c": 15.639}, "sites": [["K", "6a", 0, 0, 0.25], ["K", "18e", 0.3791, 0, 0.25], ["Ca", "6b", 0, 0, 0], ["Br", "36f", 0.033, 0.1972, 0.3936]], "relaxed_in": "r²SCAN+rVV10", "starting_structure": "a calculated one from the Alexandria database"}, "ground_state": {"method": "r²SCAN+rVV10", "program": "dft", "energy_above_hull_meV_per_atom": 8, "band_gap_eV": 4.97, "magnetic_order": "none"}, "notes_on_the_results": {"on_the_method": {"known_error": "In our tests on ten ionic halides to which it gave 4 to 6 eV, HSE06 was 1.1 to 2.6 eV narrower than the measured band gap."}}, "run_times": {"this_property": ["HSE06 single point with band energies (22 atoms, 2×2×2 k-mesh, bands at 1 k-point): 16 s on 16 vCPUs (AMD EPYC).", "r²SCAN+SOC single point with band energies (22 atoms, 3×3×3 k-mesh, with a search for the band edges over many further k-points): 14 s on 16 vCPUs (AMD EPYC).", "HSE06+SOC single point with band energies (22 atoms, 2×2×2 k-mesh, bands at 1 k-point): 90 s on 32 vCPUs (Intel Xeon).", "r²SCAN single point, 2 runs (22 atoms): 20 s (54 k-points) and 23 s (3×3×3 k-mesh) on 4 vCPUs (Intel Xeon).", "r²SCAN single point with band energies, 3 runs (22 atoms, 3×3×3 k-mesh): from 8 s (bands at 22 k-points) to 15 s (bands at 28 k-points) on 16 vCPUs, summing to 31 s.", "Together these used 67 vCPU-minutes."]}}